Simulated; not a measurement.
{"formula": "C4H2N2O4", "space_group": "P2_12_12_1", "property": "Bader charges", "method": {"name": "r²SCAN+rVV10, with Bader's analysis of the density", "program": "our DFT code", "known_error": "In our tests on over 100 crystals, our DFT code's and VASP's mean charges of an element differed by 0.01 e in the median, and by about 0.3 e at most, in perchlorates, where our DFT code's match a calculation with all the electrons."}, "notes": ["Sites are numbered by element in the order of the structure's list, and are given only where an element's atoms differ by 0.05 e or more.", "A Bader charge is not an oxidation state: in a salt it's usually smaller, and in an alloy it also counts how the atoms share the space.", "Our own script averages the atoms' charges, and gives any maximum of the density on a bond between two like atoms of a non-metal or metalloid to those atoms."], "caution": "The crystal's structure or ground state is in some doubt; see the notes after the results.", "values": {"mean_charges_e": {"C": 1.57, "H": 0.52, "O": -1.17, "N": -1.3}, "charges_of_unlike_sites_e": {"C1": 1.11, "C2": 1.57, "C3": 1.58, "C4": 2.0, "O1": -1.2, "O2": -1.19, "O3": -1.12, "O4": -1.19}, "mean_basin_volumes_Å3": {"C": 4.9, "H": 2.7, "O": 15.9, "N": 12.8}}, "structure": {"cell": {"a": 5.753, "b": 5.82, "c": 13.588}, "sites": [["C", "4a", 0.0573, 0.2053, 0.3773], ["C", "4a", 0.0751, 0.4214, 0.4405], ["C", "4a", 0.1556, 0.6751, 0.1884], ["C", "4a", 0.2022, 0.9534, 0.6289], ["H", "4a", 0.0495, 0.1587, 0.7326], ["H", "4a", 0.1068, 0.215, 0.0255], ["O", "4a", 0.0531, 0.8065, 0.6319], ["O", "4a", 0.1776, 0.5053, 0.2396], ["O", "4a", 0.2088, 0.0638, 0.3783], ["O", "4a", 0.2426, 0.4531, 0.4934], ["N", "4a", 0.1047, 0.0714, 0.0687], ["N", "4a", 0.1862, 0.1513, 0.6847]], "relaxed_in": "r²SCAN+rVV10", "starting_structure": "a measured one, of the deuterated compound, from the Crystallography Open Database"}, "ground_state": {"method": "r²SCAN+rVV10", "program": "our DFT code", "energy_above_hull_meV_per_atom": 176, "magnetic_order": "none"}, "notes_on_the_results": {"notes": ["The remaining notes are on the crystal's structure and ground state.", "Another structure of this formula, a measured one (COD 2228286) in space group P2_1/c, made of separate C₄H₂O₄N₂ molecules whose atoms are bonded differently, lies 30 meV per atom below the crystal.", "In our tests on crystals of molecules, so narrow a gap in r²SCAN+rVV10 was typically 25 to 40% narrower than HSE06's, which may itself be too narrow."]}, "run_times": {"this_property": ["Our DFT code, r²SCAN+rVV10 single point with Bader charges (48 atoms, 100 k-points): 45 s on 16 vCPUs (Intel Xeon)."]}}